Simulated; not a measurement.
{"series": "The Ru vacancy on Ru2Si (space group Pnma)", "what_changes": "the face", "about": "These values are gathered from the members' own records, and the series may have further members that aren't given here. A pair of members is compared in the methods that have both. The methods disagree on it if two put it in opposite orders, each by more than any stated margin, and it's otherwise too close to tell if one is within that margin. Signs are counted likewise. A percentage is null where the mean size is within the margin. Agreement between methods doesn't show that they're right.", "quantities": [{"quantity": "its migration barrier in the easiest direction, in eV", "methods_and_checks": ["Plane-wave DFT, on the structures of each member's meta-GGA, which began from a learned potential's search. PBEsol and RPBE are single points. A migration barrier is the highest saddle of the lowest route found on which the defect advances without end, over the lowest form that has the same atoms, which needn't lie on that route. The faces are bare and relaxed, and are ideal cuts unless a note says otherwise. A plane's energy here is the mean of an ideal cut's two sides, so a single face of another plane can be lower. This method missed its lab check. The main method differed from 11 measured barriers of a metal's own adatom, on faces of Al, Cu, Ir, Rh and W, by 22% on average (9 too high), and gave no value for 1 more. Our limit for passing is 20%. Vacancies, formation energies and compounds' faces are unchecked."], "members": [{"member": "(010)", "note": "Its cell has 120 sites. Some of its structures, but not all, have moments on the slab's held underside, and their magnetism lowers them by up to 0.04 eV in r²SCAN. So that much of its energies' differences may not be the defect's own. In r²SCAN the Si adatom on (010) forms for under 0.15 eV, so in equilibrium this face wouldn't stay as it was cut.", "r²SCAN": 1.55, "PBEsol": 1.59, "RPBE": 1.41}, {"member": "(100)"}]}]}